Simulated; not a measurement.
{"formula": "Gd(SeO4)Cl", "space_group": "C2/m", "property": "orbital make-up of the electronic states", "method": {"name": "r²SCAN, with Löwdin's projections of the states", "program": "our DFT code", "known_error": "In our tests on 61 crystals, our DFT code and VASP agreed within 0.05 eV on a centre and 1 point on a share nine times in ten, but another choice of orbitals often changes a share by 10 to 60% of itself, and typically moves a centre by 0.1 eV, or by 0.3 for an early metal's d and 0.7 for a metal's p."}, "notes": ["Our DFT code projects the states on free atoms' orbitals, made orthogonal by Löwdin's method, and our own script averages over energy, so counts and shares are approximate.", "A shell's centre is the mean energy of the middle 80% of its filled states, over all its element's atoms, and its marks are the means around their 10% and 90% points. Its count includes its share of the bonds, so a formally empty shell has one too.", "What a shell has below the lowest energy that is counted, as in the 2s bands of N, O and F, is left out, so its count can be short.", "r²SCAN puts Gd's filled 4f states about 3 eV too high, and its empty ones too low.", "Energies are from the valence-band top, and states are counted down to −12 eV. A shell may have gaps between its marks, so its centre is a mean and needn't be a level. Weight in a distant band can pull a mark far out, and the centre too.", "The shares of the highest filled and the lowest empty state are means over any states that are degenerate with them. Those within 0.3 eV can differ, since a flatter band nearby can outweigh that state.", "The rest of the states lies in shells that aren't named, such as most elements' outer s, or in no orbital, as between the atoms. Most metals' empty p shells aren't projected on, so their neighbours' counts and shares take in part of that weight.", "The d shell of Gd is wide enough to take in part of the neighbours' states, so its weight in the filled states can be too high.", "These states are calculated without spin–orbit coupling, which would split Gd 4f and Se 4p.", "The remaining notes are on the crystal's structure and ground state.", "The gap in r²SCAN is typically 20 to 30% too narrow, by our tests.", "r²SCAN can choose the wrong magnetic order, or give one to a crystal that really has none."], "caution": "The crystal's structure or ground state is in some doubt; see the notes after the results.", "structure": {"cell": {"a": 9.983, "b": 7.155, "c": 6.672, "beta": 104.46}, "sites": [["Gd", "4i", 0.2233, 0, 0.1293], ["Se", "4i", 0.364, 0, 0.7318], ["Cl", "4i", 0.0214, 0, 0.7647], ["O", "4i", 0.2777, 0, 0.492], ["O", "4i", 0.4706, 0, 0.2422], ["O", "8j", 0.1856, 0.3235, 0.14]], "relaxed_in": "r²SCAN", "starting_structure": "a calculated one from the Open Quantum Materials Database"}, "values": {"filled_shells": {"Gd 5d": {"electrons_per_atom": 1.1, "centre_eV": -3.59, "lower_mark_eV": -7.6, "upper_mark_eV": -1.1}, "Gd 4f": {"electrons_per_atom": 7.1, "centre_eV": -3.39, "lower_mark_eV": -3.7, "upper_mark_eV": -3.0}, "Se 4p": {"electrons_per_atom": 1.4, "centre_eV": -6.6, "lower_mark_eV": -7.0, "upper_mark_eV": -4.6}, "Cl 3p": {"electrons_per_atom": 5.5, "centre_eV": -1.11, "lower_mark_eV": -2.6, "upper_mark_eV": -0.4}, "O 2p": {"electrons_per_atom": 4.8, "centre_eV": -3.36, "lower_mark_eV": -7.0, "upper_mark_eV": -1.5}}, "shares_within_0.3_eV_of_the_valence_band_top_percent": {"Cl 3p": 92, "Gd 5d": 4, "O 2p": 2, "Gd 4f": 1, "the rest": 2}, "shares_within_0.3_eV_of_the_conduction_band_bottom_percent": {"Gd 4f": 68, "O 2p": 11, "Gd 5d": 5, "the rest": 16}, "shares_of_the_highest_filled_state_percent": {"Cl 3p": 91, "Gd 5d": 4, "O 2p": 3, "Gd 4f": 1, "the rest": 1}, "shares_of_the_lowest_empty_state_percent": {"Gd 4f": 51, "O 2p": 16, "Gd 5d": 2, "the rest": 31}, "other_spins_edge_below_the_valence_band_top_eV": 0.05, "other_spins_edge_above_the_conduction_band_bottom_eV": 0.14, "top_and_bottom_have_opposite_spins": true}, "ground_state": {"method": "r²SCAN", "program": "our DFT code", "energy_above_hull_meV_per_atom": 0, "magnetic_order": "ferromagnetic", "kind_of_order_is_decided_in_this_method": false}, "notes_on_the_results": {"notes": ["The remaining notes are on the crystal's structure and ground state.", "The magnetic order is undecided, since the lowest states are too close to rank with confidence.", "The gap depends on the order: in r²SCAN and on the same k-points, another state, with opposed spins and no net moment, has a gap that is 0.10 eV wider."]}, "run_times": {"this_property": ["Our DFT code, r²SCAN single point with density of states (14 atoms, 100 k-points, 900-point k-mesh for the density of states, spin-polarised): 91 s on 16 vCPUs (Intel Xeon)."]}}